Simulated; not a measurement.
{"reaction": "Si(OH)(OtBu)3 + H2O → Si(OH)2(OtBu)2 + tBuOH", "what": "Exchange of OtBu in tris(tert-butoxy)(hydroxy)silane with H2O, in the gas", "ligands": {"OH": "hydroxo", "OtBu": "tert-butoxo"}, "about": "Each species is calculated as one uncharged molecule in vacuum, in its lowest form found, whatever its form in a real solid, liquid or vapour. Molecules are chosen to fill series, and some have never been made.", "series": ["Exchange of OtBu in Si(OH)(OtBu)3 with a co-reactant, in the gas"], "method": {"program": "The DFT code, in Gaussian basis sets, with all electrons and scalar relativity (X2C).", "structures": "Shapes, conformers and spins were searched with the learned potential OrbMol-v2. The lowest few of each spin were then relaxed in PBE0-D3(BJ), which also gave the harmonic vibrations. That used x2c-TZVPPall on C and H, and the energies' basis on other atoms.", "energies": "Single points on those structures, each with a search for lower electronic states, in x2c-TZVPPall (quadruple zeta from K on) with added diffuse functions, and with no counterpoise correction. Open shells are unrestricted, and so is a singlet where that lowers it. Each species has the spin that is lowest in ωB97M-V, which is the main method. ωB97M(2) is a double hybrid.", "thermal_terms": "An ideal gas at 1 bar, of rigid rotors with PBE0-D3(BJ)'s unscaled harmonic vibrations. The entropy of modes under about 100 cm⁻¹ is damped by Grimme's formula. Only one conformer counts, so entropies and free energies of floppy molecules are rough. All the methods share these terms, and the spin–orbit shift.", "charges_and_bond_orders": "Intrinsic charges and spin populations come from the DFT code's own form of intrinsic atomic orbitals, and bond orders are Wiberg–Mayer indices in similar orbitals.", "spin_orbit_coupling": "Only degenerate radicals' first-order lowering is counted, from their PBE0 orbitals, or for a free atom from the DFT code's built-in PBE atom."}, "check_against_measurements": "This reaction counts as unchecked, as the check had too few cases like it. On 30 measured exchange enthalpies (nearly all the mean, per ligand, of replacing all of a centre's halides, methyls or hydrides with HF or water), ωB97M-V is off by a mean of 5 kJ/mol (11%), and passes the marks that were set beforehand.", "check_of_the_search": "Of 139 random reactions that were searched again, with 2.5 times the effort and other random starts, 0 of 263 species and 2 of 32 saddles came out over 4 kJ/mol lower. The largest fall in a barrier was 41 kJ/mol (13%). The reaction enthalpies moved by a mean of 0.1 kJ/mol (0.04%). That leaves out 1 whose repeat hadn't ended.", "products_less_reactants": {"enthalpy_at_298_K_kJ_per_mol": {"ωB97M-V": 8.1, "PBE0-D3(BJ)": 5.4, "r²SCAN-D4": 4.2, "ωB97M(2)": 6.2}, "agreement": "The 4 values agree on its sign. They span 4 kJ/mol, or 49% of ωB97M-V's.", "no_value": {"CCSD(T)": "A run failed, or lacked memory."}, "its_parts_kJ_per_mol": {"ωB97M-V electronic energy": 7.5, "spin–orbit shift": 0.0, "PBE0-D3(BJ) zero-point energy": 4.5, "heating to 298 K": -3.9}, "PBE0-D3(BJ)_entropy_at_298_K_J_per_mol_K": 35, "ωB97M-V_Gibbs_energy_at_1_bar_kJ_per_mol": {"298 K": -2, "500 K": -12, "700 K": -22}, "D3(BJ)_dispersion's_part_of_PBE0's_value_kJ_per_mol": 16.2}, "barrier": {"path": "One step, in the reactant's spin, in which one molecule of the co-reactant binds to the centre, and passes a hydrogen to the leaving ligand's donor atom. No other mechanism was searched, and one may be faster. Any complex of the two reactants isn't calculated here. Where a Lewis acid meets a base such as NH3 or H2O, the barrier from their complex can be higher by 100 kJ/mol or more.", "search": "It's the lowest found in 48 tries with the learned potential OrbMol-v2, refined in PBE0-D3(BJ). Only the potential's own saddle, which lies close by, was followed downhill to both sides.", "check_against_measurements": "This kind of step is unchecked, as the check had no such case. A check on 9 measured activation energies (of β-hydride elimination from alkyls of B, Al and Ga, and of the decay of SiH4, Si2H6 and GeH4) missed its marks, as only 5 gave a saddle in PBE0. With ωB97M-V added for such saddles, 9 of the same cases give one, and ωB97M-V is off by a mean of 10 kJ/mol (6.3%), and most on Si2H6, whose saddle lies under its products. Its changes between like molecules are 83% off, and too few are clear for a verdict.", "from_the_separate_reactants_to_the_saddle_without_tunnelling": {"enthalpy_at_298_K_kJ_per_mol": {"ωB97M-V": 104.1, "PBE0-D3(BJ)": 101.2, "r²SCAN-D4": 97.4, "ωB97M(2)": 108.8}, "agreement": "The 4 values agree on its sign. They span 11 kJ/mol, or 11% of ωB97M-V's.", "its_parts_kJ_per_mol": {"ωB97M-V electronic energy": 106.3, "spin–orbit shift": 0.0, "PBE0-D3(BJ) zero-point energy": 5.3, "heating to 298 K": -7.6}, "PBE0-D3(BJ)_entropy_at_298_K_J_per_mol_K": -176, "ωB97M-V_Gibbs_energy_at_1_bar_kJ_per_mol": {"298 K": 157, "500 K": 192, "700 K": 227}, "D3(BJ)_dispersion's_part_of_PBE0's_value_kJ_per_mol": -15.1}, "saddle_in_PBE0-D3(BJ)": {"imaginary_wavenumber_cm⁻¹": 567, "breaking": [{"bond": "O–H", "length_Å": 1.345, "order": 0.29}, {"bond": "Si–O", "length_Å": 1.819, "order": 0.49}], "forming": [{"bond": "O–H", "length_Å": 1.085, "order": 0.52}, {"bond": "Si–O", "length_Å": 1.939, "order": 0.42}], "moving_hydrogen's_intrinsic_charge_e": 0.39, "centre's_intrinsic_charge_e": 1.74, "atoms_Å": "Si 0.000 0.000 0.000; O -0.139 -1.502 -0.666; H -0.105 -1.448 -1.622; C -3.362 2.414 -0.147; C -2.650 1.337 0.650; C -2.507 1.739 2.103; C -3.338 -0.005 0.495; O -1.311 1.259 0.078; H -4.371 2.555 0.239; H -3.438 2.135 -1.200; H -2.829 3.363 -0.072; H -3.495 1.814 2.561; H -1.916 1.000 2.639; H -2.017 2.710 2.183; H -2.791 -0.777 1.032; H -4.352 0.051 0.894; H -3.400 -0.288 -0.558; C -0.003 -1.079 3.814; C 0.101 -1.525 2.361; C 1.538 -1.921 2.046; C -0.832 -2.707 2.125; O -0.330 -0.416 1.580; H 0.644 -0.221 4.000; H -1.030 -0.791 4.048; H 0.289 -1.886 4.489; H 2.216 -1.084 2.211; H 1.633 -2.242 1.008; H 1.845 -2.746 2.691; H -0.538 -3.555 2.747; H -0.805 -3.009 1.079; H -1.857 -2.436 2.386; C 1.763 2.984 -0.285; C 2.101 1.792 0.602; C 3.602 1.550 0.601; C 1.612 2.048 2.020; O 1.520 0.620 0.051; H 2.110 2.809 -1.307; H 0.686 3.161 -0.302; H 2.248 3.890 0.083; H 3.950 1.349 -0.413; H 4.136 2.419 0.990; H 3.843 0.686 1.222; H 1.860 1.209 2.669; H 0.531 2.186 2.046; H 2.087 2.947 2.420; O -0.265 0.712 -1.784; H -1.142 1.353 -0.990; H 0.502 1.217 -2.054"}}, "rates": {"method": "Transition-state theory for this one path, with no tunnelling or recrossing, for a free precursor molecule in 100 Pa of the co-reactant. It's capped where the step or its reverse would outrun the collisions of hard spheres 5 Å across. Where the two bind by over about 90 kJ/mol, most of the precursor can be held as their complex, and reacts more slowly than this. It's the forward rate alone, in the high-pressure limit, so a small molecule at a reactor's pressure can be far slower, and a surface far faster. The rates aren't checked against measurements, and an error of 10 kJ/mol changes one 8-fold at 300 °C. The methods share their entropies, whose error can be tenfold too, and isn't in the spread.", "200 °C": {"log10_of_the_rate_per_s": {"ωB97M-V": -10.7, "PBE0-D3(BJ)": -10.4, "r²SCAN-D4": -10.0, "ωB97M(2)": -11.2}, "spread_across_methods_in_powers_of_ten": 1.3, "in_ωB97M-V": {"set_by": "the saddle", "ΔH_kJ_per_mol": 103, "log10_of_the_prefactor_of_exp(−ΔH/RT)_per_s": 0.7}}, "300 °C": {"log10_of_the_rate_per_s": {"ωB97M-V": -8.6, "PBE0-D3(BJ)": -8.3, "r²SCAN-D4": -8.0, "ωB97M(2)": -9.0}, "spread_across_methods_in_powers_of_ten": 1.0, "in_ωB97M-V": {"set_by": "the saddle", "ΔH_kJ_per_mol": 104, "log10_of_the_prefactor_of_exp(−ΔH/RT)_per_s": 0.8}}, "400 °C": {"log10_of_the_rate_per_s": {"ωB97M-V": -7.1, "PBE0-D3(BJ)": -6.9, "r²SCAN-D4": -6.6, "ωB97M(2)": -7.5}, "spread_across_methods_in_powers_of_ten": 0.9, "in_ωB97M-V": {"set_by": "the saddle", "ΔH_kJ_per_mol": 104, "log10_of_the_prefactor_of_exp(−ΔH/RT)_per_s": 1.0}}}, "species": [{"species": "Si(OH)(OtBu)3", "name": "tris(tert-butoxy)(hydroxy)silane", "formula": "C12H28O4Si", "spin": "singlet", "starts_relaxed": {"by the learned potential": 48, "by DFT, until clearly higher": 2}, "in_PBE0-D3(BJ)": {"bonds_to_the_centre": [{"ligand": "OH", "count": 1, "distances_Å": {"Si–O": 1.639}, "bond_order": 0.77, "relaxed_force_constant_N_per_m": 472, "ligand's_intrinsic_charge_e": -0.46}, {"ligand": "OtBu", "count": 3, "distances_Å": {"Si–O": 1.623}, "bond_order": 0.78, "relaxed_force_constant_N_per_m": 485, "ligand's_intrinsic_charge_e": -0.44}], "angles_degrees": {"O–Si–O": [105, 107, 108, 114, 115]}, "centre's_charge_e": {"intrinsic": 1.78, "Bader": 3.28}, "dipole_moment_D": 0.44, "highest_filled_level_eV": -7.74, "orbital_gap_eV": 7.48, "zero_point_energy_kJ_per_mol": 1038.4, "entropy_at_298_K_J_per_mol_K": 638, "strongest_harmonic_infrared_bands_[cm⁻¹,km/mol]": [[884, 194], [1089, 345], [1099, 472], [1222, 333], [3138, 238]], "atoms_Å": "Si 0.000 0.000 0.000; O -0.247 -1.036 -1.246; H 0.139 -0.768 -2.079; C -2.953 2.568 -0.292; C -2.403 1.340 0.413; C -2.469 1.514 1.922; C -3.161 0.095 -0.022; O -1.028 1.255 0.025; H -3.999 2.730 -0.025; H -2.884 2.447 -1.374; H -2.381 3.453 -0.007; H -3.505 1.619 2.251; H -2.027 0.652 2.422; H -1.921 2.409 2.222; H -2.773 -0.791 0.482; H -4.219 0.194 0.228; H -3.070 -0.053 -1.098; C 0.235 -2.096 3.307; C 0.250 -2.118 1.788; C 1.658 -2.375 1.276; C -0.715 -3.166 1.257; O -0.213 -0.828 1.379; H 0.910 -1.325 3.682; H -0.771 -1.878 3.670; H 0.549 -3.060 3.711; H 2.345 -1.605 1.633; H 1.682 -2.378 0.185; H 2.014 -3.344 1.629; H -0.417 -4.164 1.586; H -0.734 -3.147 0.167; H -1.723 -2.971 1.627; C 1.768 2.973 -0.349; C 2.164 1.700 0.383; C 3.648 1.425 0.216; C 1.805 1.795 1.859; O 1.493 0.596 -0.231; H 2.018 2.889 -1.408; H 0.695 3.143 -0.259; H 2.298 3.833 0.064; H 3.894 1.320 -0.841; H 4.241 2.240 0.634; H 3.922 0.499 0.725; H 2.063 0.871 2.379; H 0.738 1.978 1.990; H 2.352 2.617 2.325"}}, {"species": "H2O", "name": "water", "formula": "H2O", "smiles": "O", "spin": "singlet"}, {"species": "Si(OH)2(OtBu)2", "name": "bis(tert-butoxy)dihydroxysilane", "formula": "C8H20O4Si", "spin": "singlet", "starts_relaxed": {"by the learned potential": 48, "by DFT, until clearly higher": 2}, "in_PBE0-D3(BJ)": {"bonds_to_the_centre": [{"ligand": "OH", "count": 2, "distances_Å": {"Si–O": 1.637}, "bond_order": 0.77, "relaxed_force_constant_N_per_m": 479, "ligand's_intrinsic_charge_e": -0.46}, {"ligand": "OtBu", "count": 2, "distances_Å": {"Si–O": 1.62}, "bond_order": 0.79, "relaxed_force_constant_N_per_m": 495, "ligand's_intrinsic_charge_e": -0.44}], "angles_degrees": {"O–Si–O": [106, 108, 113, 117]}, "centre's_charge_e": {"intrinsic": 1.8, "Bader": 3.28}, "dipole_moment_D": 0.73, "highest_filled_level_eV": -7.88, "orbital_gap_eV": 7.58, "zero_point_energy_kJ_per_mol": 743.3, "entropy_at_298_K_J_per_mol_K": 538, "strongest_harmonic_infrared_bands_[cm⁻¹,km/mol]": [[837, 238], [905, 252], [1105, 572], [1222, 156], [3942, 164]], "atoms_Å": "Si 0.000 0.000 0.000; O 1.145 0.835 -0.818; H 0.848 1.283 -1.609; O -0.947 0.944 0.944; H -0.570 1.201 1.785; C -2.311 -2.133 0.249; C -2.218 -1.321 -1.034; C -2.311 -2.231 -2.245; C -3.302 -0.256 -1.075; O -0.944 -0.674 -1.132; H -2.230 -1.489 1.126; H -3.270 -2.651 0.295; H -1.516 -2.878 0.293; H -2.207 -1.649 -3.162; H -3.273 -2.747 -2.267; H -1.516 -2.978 -2.221; H -3.215 0.331 -1.992; H -4.292 -0.716 -1.053; H -3.208 0.416 -0.222; C 1.729 -2.974 1.877; C 1.857 -1.906 0.805; C 3.148 -1.122 0.978; C 1.790 -2.533 -0.579; O 0.755 -1.015 1.012; H 0.790 -3.518 1.761; H 2.554 -3.686 1.812; H 1.742 -2.517 2.867; H 3.217 -0.333 0.228; H 4.013 -1.780 0.876; H 3.178 -0.664 1.968; H 0.851 -3.071 -0.713; H 1.865 -1.771 -1.357; H 2.612 -3.237 -0.711"}}, {"species": "tBuOH", "name": "tert-butanol", "formula": "C4H10O", "smiles": "CC(C)(C)O", "spin": "singlet"}], "run_times": ["search over shapes, conformers and spins, with the learned potential OrbMol-v2, 4 runs (3 to 45 atoms): 13 to 345 s each on 4 vCPUs (AMD EPYC).", "PBE0-D3(BJ) relaxations and vibrations, in the DFT code, 2 runs (33 to 45 atoms): 187 to 445 s each on 16 vCPUs (AMD EPYC).", "single points in four functionals, with PBE0's charges and bond orders, in the DFT code, 3 runs (33 to 48 atoms): 168 to 425 s each on 16 vCPUs (AMD EPYC).", "PBE0-D3(BJ) relaxations and vibrations, in the DFT code, 2 runs (3 to 15 atoms): 7 to 30 s each on 4 vCPUs (AMD EPYC).", "single points in four functionals, with PBE0's charges and bond orders, in the DFT code, 2 runs (3 to 15 atoms): 13 to 38 s each on 4 vCPUs (AMD EPYC).", "CCSD(T), not tried on CPUs once it had given no value on a GPU: 2 s on 4 vCPUs (AMD EPYC).", "CCSD(T) in a triple-zeta basis, and MP2 in a quadruple-zeta one, in the DFT code (3 atoms): 3 s on 4 vCPUs (AMD EPYC).", "CCSD(T) in a triple-zeta basis, and MP2 in a quadruple-zeta one, in the DFT code (33 atoms): 45 s on one H200.", "CCSD(T) in a triple-zeta basis, and MP2 in a quadruple-zeta one, in the DFT code (15 atoms): 28 s on 16 vCPUs (AMD EPYC).", "search for the saddle point, with the learned potential OrbMol-v2 (48 atoms): 2,216 s on 4 vCPUs (AMD EPYC).", "PBE0-D3(BJ) saddle search and vibrations, in the DFT code (48 atoms): 591 s on 16 vCPUs (AMD EPYC)."]}